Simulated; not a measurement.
{"formula": "CeIrAlH2", "space_group": "P6_3/mmc", "property": "magnetic ground state among collinear orders", "method": {"name": "r²SCAN", "program": "dft", "known_error": "On compounds of Ce, Yb and the actinides in our tests, it told rightly whether a magnet has a net moment or is an antiferromagnet in 29 of 41, and gave moments to 30 of 43 that have no magnetic order."}, "notes": ["The moments are spins alone, and a site's is that within a sphere whose radius is about 0.4 of its atom's shortest bond.", "The values with spin–orbit coupling rest on a further run, with no atom moved and the spins started along c. All the others leave it out. A small change in Ce's spin doesn't show that the coupling matters little.", "r²SCAN leaves the 4f electron of trivalent Ce at the Fermi level, which can make an insulator a metal. A partly filled 4f shell has several states in r²SCAN, and a calculation can end in one that is up to 0.1 eV per atom above the lowest.", "r²SCAN can give a metal moments that are too large, or that the real one lacks, and can choose the wrong order.", "The moment on Ce is the spin alone, without the orbital moment, which opposes the spin and is usually larger."], "caution": "Some of these results are doubtful; see the notes after them.", "structure": {"cell": {"a": 4.392, "c": 8.348}, "sites": [["Ce", "2a", 0, 0, 0], ["Ir", "2c", "1/3", "2/3", 0.25], ["Al", "2d", "1/3", "2/3", 0.75], ["H", "4f", "1/3", "2/3", 0.0484]], "relaxed_in": "r²SCAN", "starting_structure": "a calculated one from the Open Quantum Materials Database"}, "values": {"magnetic_order": "antiferromagnetic", "kind_of_order_is_decided_in_this_method": false, "net_moment_μB_per_formula_unit": 0.0, "site_moments_μB": {"Ce": [0.89, -0.89]}, "with_spin_orbit": {"sizes_of_spin_moments_μB": {"Ce": 0.87}}, "without_it_on_the_same_k_points": {"sizes_of_spin_moments_μB": {"Ce": 0.89}}, "list_of_orders_from_another_structure_or_filling": [{"order": "spins opposed in half of the Ce–Ce pairs at 4.21 Å and 2/3 at 4.36 Å", "energy_meV_per_magnetic_atom": -96}, {"order": "the ground state's order (spins opposed in none of the Ce–Ce pairs at 4.21 Å and 2/3 at 4.36 Å)", "energy_meV_per_magnetic_atom": -95}, {"order": "parallel spins with another filling of the orbitals", "energy_meV_per_magnetic_atom": -88}, {"order": "spins opposed in half of the Ce–Ce pairs at 4.21 Å and none at 4.36 Å", "energy_meV_per_magnetic_atom": -85}, {"order": "spins opposed in all of the Ce–Ce pairs at 4.21 Å and none at 4.36 Å", "energy_meV_per_magnetic_atom": -82}, {"order": "parallel spins", "energy_meV_per_magnetic_atom": 0}]}, "ground_state": {"method": "r²SCAN", "program": "dft", "energy_above_hull_meV_per_atom": 76}, "notes_on_the_results": {"notes": ["By their coarse meshes of k-points, the list's energies can be several meV off.", "The runs in the list of orders had another structure, spin state or filling of the orbitals than the ground state, so their energies don't measure the coupling of its spins.", "The magnetic order is undecided, since the states that were compared may fill their orbitals differently. The values are for the one that ends lowest. Spins are parallel out to 4.17 Å, and opposed in 2/3 of the Ce–Ce pairs at 4.39 Å and in 2/3 at 6.06 Å. The spins form alternating (100) layers, 3.8 Å apart.", "This is the lowest state found from seven collinear starts. The list's distances and energies, per Ce, are from rougher runs with fewer k-points, on the structure to which parallel spins first relaxed. With the two compared states relaxed and with the full k-points, this state lies 59 meV per Ce below parallel spins. The order that is lowest in the list has no final run to set against this one, so the pattern of the opposed spins is in doubt. The list leaves out the state without moments, which lies at +127.", "In our runs on such 4f spins, the parallel order and the best opposed one mostly lie within a few meV, so a difference this large probably comes from another filling of the 4f orbitals. So the order is in doubt.", "Parallel spins gain 49 meV per Ce by a distortion that changes the crystal's symmetry, to which an opposed order led, and the comparison allows for that. Much of that gain may come from another filling of the f orbitals, and not from the atoms' moves."]}}